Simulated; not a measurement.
{"formula": "Nb2IrZn", "space_group": "Pmmm", "property": "electric field gradients and quadrupole couplings", "method": {"name": "r²SCAN", "program": "dft", "known_error": "These runs use's own PAW data, which differ from the ground state's."}, "notes": ["The gradients are for atoms at rest. Vzz is the tensor's principal value of largest size. A coupling is the size of eQVzz/h, for the isotope's tabulated quadrupole moment Q (Stone, IAEA, INDC(NDS)-0833, 2021).", "Spin–orbit coupling is left out, which can move the gradients at and beside Ir. In our tests it moved some heavy elements' by next to nothing, and Bi's in Bi₂Se₃ by over half."], "caution": "Some of these results are doubtful; see the notes after them.", "structure": {"cell": {"a": 2.85, "b": 4.021, "c": 5.514}, "sites": [["Nb", "2q", 0, 0, 0.2442], ["Ir", "1f", 0.5, 0.5, 0], ["Zn", "1h", 0.5, 0.5, 0.5]], "relaxed_in": "r²SCAN", "starting_structure": "a calculated one from the Alexandria database"}, "values": {"sites": {"Nb": {"Vzz_1e21_V_per_m2": -4.17, "asymmetry": 0.2, "isotope": "93Nb", "quadrupole_coupling_size_MHz": 32.3, "highest_NQR_line_MHz": 5.36}, "Ir": {"Vzz_1e21_V_per_m2": -13.2, "asymmetry": 0.84, "Vzz_axis": "along b", "isotope": "191Ir", "quadrupole_coupling_size_MHz": 261, "highest_NQR_line_MHz": 145}, "Zn": {"Vzz_1e21_V_per_m2": 3.77, "asymmetry": 0.52, "isotope": "67Zn", "quadrupole_coupling_size_MHz": 11.1, "highest_NQR_line_MHz": 3.19}}}, "ground_state": {"method": "r²SCAN", "program": "dft", "energy_above_hull_meV_per_atom": 73, "magnetic_order": "none"}, "notes_on_the_results": {"notes": ["By Löwdin's projections in the DFT code, Ir's d orbitals hold 7.98 electrons, and dxy + dx²−y² − (dxz + dyz)/2 − dz² is +0.06, with z along the axis of Vzz. These counts move charge from anions to cations, so they compare only between sites with like neighbours, and to about 0.03 electron. A positive imbalance makes Vzz more positive, but uneven p orbitals, which aren't counted, often outweigh it.", "The gradient at Ir is less sure than the known error says.", "At Nb and Zn, a coarser mesh of k-points may change the gradient by up to a quarter, or by 0.04 × 10²¹ V/m² where it is small.", "Where the asymmetry is near 1, Vzz's sign and axis say little."]}, "run_times": {"this_property": ["r²SCAN single point with electric field gradients (4 atoms, 15,680 k-points): 3.0 min on 4 vCPUs (Intel Xeon).", "r²SCAN single point with electric field gradients on a coarser k-mesh as a check (4 atoms, 6,160 k-points): 42 s on 4 vCPUs (Intel Xeon).", "r²SCAN single point (4 atoms, 3,264 k-points): 57 s on 4 vCPUs (Intel Xeon).", "Together these used 19 vCPU-minutes."]}}